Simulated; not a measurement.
{"formula": "ZnAlF5", "space_group": "C2/c", "property": "relaxed structure and formation energy", "method": {"name": "r²SCAN", "program": "dft", "known_error": "On oxides and halides in our tests, it missed measured formation enthalpies by 0.07 eV per atom and volumes by 1% on average. Its competing phases and elements may have used any of our builds. Put on one zero, their energies agreed within 0.13 meV per atom in nine of ten, but about one magnetic run in fifty ended in another state."}, "notes": ["A learned potential took the relaxation's first steps, and DFT finished it. No distortion of lower symmetry was looked for, except any that an order of spins or orbitals brings, so the crystal may be unstable against one.", "The hull is built from a list of measured and predicted phases of these elements, in the same method. Most of those were relaxed by a learned potential and then loosely by DFT, which in a few left the potential's cell as it was.", "A label such as F1 counts that element's sites, in the structure's order.", "The formation energy is relative to hcp Zn, fcc Al and F₂ molecules.", "Our list of phases has no other structure of this formula, so none was compared.", "The gap of a halide in r²SCAN is typically 25 to 35% too narrow, by our tests."], "values": {"formation_energy_eV_per_atom": -3.279, "energy_above_hull_meV_per_atom": 43, "cohesive_energy_eV_per_atom": 4.63, "band_gap_eV": 6.23, "gap_is_direct": false, "least_direct_gap_eV": 6.27, "density_g_per_cm3": 3.9, "volume_Å3_per_atom": 11.41, "magnetic_order": "none", "dimensions_of_bonding": 3, "is_polar": false, "nearest_neighbours_Å": {"Al–F": 1.79, "Zn–F": 1.9}, "neighbours": {"Zn": "6 F (2 at 1.90, 2 at 2.07 and 2 at 2.30 Å)", "Al": "6 F (4 at 1.79 and 2 at 1.81 Å) [AlF₆ octahedron]", "F1": "2 Al at 1.79 Å (164° apart)", "F2": "1 Al at 1.81 Å and 2 Zn at 2.07 and 2.30 Å", "F3": "1 Al at 1.79 Å and 1 Zn at 1.90 Å (Al–F–Zn 171°)"}, "shortest_distances_of_other_pairs_Å": {"Zn–Al": 3.51, "Al–Al": 3.54, "Zn–Zn": 3.54}, "lowest_mixture_of_other_formulas": [{"formula": "AlF3", "space_group": "R-3c", "share_of_atoms": 0.571, "formation_energy_eV_per_atom": -3.87, "structure_is_from": "the Materials Project"}, {"formula": "ZnF2", "space_group": "P4_2/mnm", "share_of_atoms": 0.429, "formation_energy_eV_per_atom": -2.591, "structure_is_from": "the Materials Project"}], "energy_above_that_mixture_meV_per_atom": 43}, "structure": {"cell": {"a": 8.154, "b": 6.136, "c": 7.081, "beta": 115.64}, "sites": [["Zn", "4e", 0, 0.5063, 0.25], ["Al", "4a", 0, 0, 0], ["F", "4e", 0, 0.9592, 0.25], ["F", "8f", 0.0154, 0.2931, 0.4834], ["F", "8f", 0.2423, 0.0264, 0.1237]], "relaxed_in": "r²SCAN", "before_relaxation": {"source": "a calculated one from the Alexandria database", "space_group": "C2/c", "cell": {"a": 8.259, "b": 6.295, "c": 7.191, "beta": 115.7}, "sites": [["Zn", "4e", 0, 0.493, 0.25], ["Al", "4a", 0, 0, 0], ["F", "4e", 0, 0.9735, 0.25], ["F", "8f", 0.0121, 0.2912, 0.4886], ["F", "8f", 0.2426, 0.0213, 0.1223]]}}, "notes_on_the_results": {"notes": ["Through its 6 F, Zn shares edges with 2 Zn, and corners with 6 Al. Through its 6 F, Al shares corners with 6 Zn and 2 Al (Al–F–Al 164°).", "No moments survive from a start with parallel spins.", "The band gap is indirect, from the zone-boundary point k = (0.5, 0.5, 0) to Γ. The least direct gap lies at Γ. Here k is in the reciprocal axes of the conventional cell."]}, "run_times": {"relaxation_and_ground_state": ["The learned potential PET-MAD, first guess at the structure, which DFT may not use (14 atoms): 11 s on 4 vCPUs (AMD EPYC).", "r²SCAN single point, 2 runs (14 atoms): 15 s (60 k-points, spin-polarised) and 15 s (240 k-points) on 4 vCPUs (AMD EPYC).", "r²SCAN relaxation (14 atoms, 60 k-points, 7 steps): 18 s on 4 vCPUs (AMD EPYC).", "r²SCAN single point with band energies (14 atoms, 60 k-points, bands at 114 k-points): 7 s on 16 vCPUs (AMD EPYC).", "r²SCAN single point with band energies (14 atoms, 60 k-points, bands at 27 k-points): 9 s on 4 vCPUs (AMD EPYC).", "Together these used 6.4 vCPU-minutes."]}}